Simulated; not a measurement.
{"formula": "BaCu2CoSe4", "space_group": "Ama2", "property": "Bader charges", "method": {"name": "r²SCAN, with Bader's analysis of the density", "program": "our DFT code", "known_error": "In our tests on over 100 crystals, our DFT code's and VASP's mean charges of an element differed by 0.01 e in the median, and by about 0.3 e at most, in perchlorates, where our DFT code's match a calculation with all the electrons."}, "notes": ["Sites are numbered by element in the order of the structure's list, and are given only where an element's atoms differ by 0.05 e or more.", "A Bader charge is not an oxidation state: in a salt it's usually smaller, and in an alloy it also counts how the atoms share the space.", "Our own script averages the atoms' charges, and gives any maximum of the density on a bond between two like atoms of a non-metal or metalloid to those atoms.", "Electrons between the atoms, as in an electride, count as an atom's unless the density has a maximum there.", "The remaining notes are on the crystal's structure and ground state.", "Without a U, r²SCAN can turn an insulating sulfide or selenide with moments into a metal, as r²SCAN did GaV₄S₈ in our tests, though most such metals had no gap in HSE06 either.", "r²SCAN can give a metal moments that are too large, or that the real one lacks, and can choose the wrong order."], "structure": {"cell": {"a": 10.532, "b": 11.459, "c": 6.505}, "sites": [["Ba", "4a", 0, 0, 0], ["Cu", "8c", 0.125, 0.2178, 0.4084], ["Co", "4b", 0.25, 0.3627, 0.9083], ["Se", "4b", 0.25, 0.0558, 0.294], ["Se", "4b", 0.25, 0.3773, 0.2643], ["Se", "8c", 0.0818, 0.2563, 0.7667]], "relaxed_in": "r²SCAN", "starting_structure": "a calculated one from the Open Quantum Materials Database"}, "values": {"mean_charges_e": {"Ba": 1.48, "Cu": 0.44, "Co": 0.72, "Se": -0.77}, "charges_of_unlike_sites_e": {"Se1": -0.82, "Se2": -0.78, "Se3": -0.75}, "mean_basin_volumes_Å3": {"Ba": 27.5, "Cu": 14.4, "Co": 13.8, "Se": 31.2}}, "ground_state": {"method": "r²SCAN", "program": "our DFT code", "energy_above_hull_meV_per_atom": 69, "magnetic_order": "ferromagnetic"}, "run_times": {"this_property": ["Our DFT code, r²SCAN single point with Bader charges (16 atoms, 256 k-points, spin-polarised): 4.1 min on 16 vCPUs (Intel Xeon)."]}}